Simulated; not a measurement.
{"formula": "Ti2Ta3Al3", "space_group": "Pmmm", "property": "optical response and colour of a metal", "method": {"name": "r²SCAN", "program": "dft", "known_error": "In our tests on 21 metals, its reflectance near 633 nm missed the measured one by 4 percentage points in the median, but by 19 to 28 in copper, TiN and AuAl₂, and in an earlier test by 38 in VN."}, "notes": ["The spectrum is that of independent particles, without local fields or spin–orbit coupling. The free electrons' damping isn't calculated, but taken as 0.1 eV. The transitions between bands are smeared by 0.1 eV, and their lifetimes, which would smooth peaks and dips, are left out.", "A reflectance is a flat surface's at normal incidence, and the colour is that of its mirror reflection in daylight. They and ε are means over polarisations. The film is free-standing and has that mean ε, and the sunlight is AM1.5G. The sphere is far smaller than the wavelength, and a value for a range is a mean over photon energy.", "The lowest plasmon is taken as the first energy at which ε₁ rises through zero with an ε₂ under 2, or under 5 if that zero is sharp. The strongest peak of energy loss can lie far higher. Over 8 eV ε₁ often grazes zero, so the plasmon can be many eV wide, and another zero could have counted. Its energy hasn't been tested against measurement."], "structure": {"cell": {"a": 3.797, "b": 4.161, "c": 8.459}, "sites": [["Ti", "2q", 0, 0, 0.2532], ["Ta", "1e", 0, 0.5, 0], ["Ta", "2t", 0.5, 0.5, 0.2513], ["Al", "1b", 0.5, 0, 0], ["Al", "1d", 0.5, 0, 0.5], ["Al", "1g", 0, 0.5, 0.5]], "relaxed_in": "r²SCAN", "starting_structure": "a calculated one from the Alexandria database"}, "values": {"unscreened_plasma_energy_of_free_electrons_eV": 3.49, "least_unscreened_plasma_energy_over_polarisations_eV": 3.32, "polarisation_of_plasmon_and_onset": "none, as they are those of the mean ε", "lowest_plasmon_eV": 18.47, "interband_onset_eV": null, "reflectance_percent": {"450 nm": 50, "550 nm": 54, "633 nm": 57, "650 nm": 58}, "permittivity_at_633_nm": {"ε1": -2.4, "ε2": 21}, "interband_ε2": {"0.5 eV": 75, "0.75 eV": 57, "1 eV": 47, "1.25 eV": 38, "1.5 eV": 31, "2 eV": 20, "3 eV": 19, "5 eV": 9.2}, "plasmonic_quality_−ε1/ε2_at_633_nm": 0.12, "colour_CIELAB": {"L*": 78, "a*": 2, "b*": 3, "C*": 4}, "sunlight_absorbed_by_an_opaque_piece_percent": 40, "daylight_through_a_10_nm_film_percent": 23, "width_of_hyperbolic_range_eV": 0.0, "absorption_of_a_small_sphere_in_water_um2_per_um3": {"400 to 700 nm": 13, "700 to 1350 nm": 4.3}, "mean_interband_ε2_from_800_to_2500_nm": 48}, "ground_state": {"method": "r²SCAN", "program": "dft", "energy_above_hull_meV_per_atom": 78, "magnetic_order": "none"}, "notes_on_the_results": {"notes": ["The free electrons' plasma energy is 3.49 eV (3.6 along a, 3.3 along b and 3.5 along c). The mean ε₁ first rises through zero at 2.33 eV, but with an ε₂ of 18 that is too damped to count as a plasmon. The lowest zero that is sharp, or has little loss, is the plasmon at 18.47 eV.", "The mean ε₂ of the transitions between bands is already over 1 at 0.3 eV, the lowest energy that is looked at, so no onset is given. A clear window, in which it stays under 1 just above the plasmon, is looked for only where the plasmon lies under 5 eV.", "At 633 nm, by axis, ε is 0.76 + 21i along a, 2.0 + 22i along b and −10 + 20i along c. Depending on the polarisation, it reflects 54% along a, 54% along b and 65% along c, a contrast of 11 points.", "The absorption of a small sphere of it in water has no strong, clear peak between 0.5 and 5 eV, but rises to 58 μm² per μm³ by 5 eV. The sphere's plasmon needs ε₁ near −3.5 and a small ε₂.", "From 1.73 eV to 3.15 eV, ε₁ is negative for one polarisation and positive for another, and that is the widest of several such stretches. But to count as hyperbolic it has to be larger in size than ε₂ in both, and no such range is 0.05 eV wide. Within that stretch it comes nearest at 2.08 eV, where ε is 1.5 + 20i along a, 3.4 + 22i along b and −7.0 + 17i along c."]}, "run_times": {"this_property": ["r²SCAN single point with independent-particle optics (8 atoms, 432 k-points, 216-point k-mesh for the optics, 103 bands, k·p interpolation between the k-points): 66 s on 4 vCPUs (AMD EPYC)."]}}